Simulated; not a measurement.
{"formula": "KCuIrBr6", "space_group": "C2", "property": "effective masses", "method": {"name": "r²SCAN+rVV10 without spin–orbit coupling or phonons, as the bare bands' conductivity masses, averaged over each edge's carriers at 300 K", "program": "The DFT code and BoltzTraP2 26.3.1"}, "notes": ["A carrier's mass is the harmonic mean over directions.", "The distance to the next band is the least at one k-point, among the states within 0.1 eV of the edge.", "A density-of-states mass is that of one band with both spins which would hold as many carriers.", "Spin–orbit coupling on its heavy atoms can change the masses markedly.", "The moments are held in their order, which a real crystal may have lost at 300 K. Another order, even of nearly the same energy, can halve or double a heavy mass.", "Coordinates of k are in the reciprocal axes of the conventional cell.", "The remaining notes are on the crystal's structure and ground state.", "r²SCAN binds monovalent Cu in halides too weakly against divalent Cu and the metal, by 0.3 to 0.5 eV for each Cu atom in our tests against measurement. So it makes the real CuCl, CuBr and CuI unstable, and halides with less Cu too stable.", "The ground state's two gaps alone don't show whether spin–orbit coupling has inverted the bands.", "Without a U, the gap in r²SCAN+rVV10 of a compound with moments on an open d shell can be several times too narrow.", "r²SCAN+rVV10 can choose the wrong magnetic order, or give one to a crystal that really has none."], "caution": "Some of these results are doubtful; see the notes after them.", "structure": {"cell": {"a": 6.702, "b": 11.074, "c": 7.163, "beta": 92.13}, "sites": [["K", "2a", 0, 0, 0], ["Cu", "2b", 0, 0.3194, 0.5], ["Ir", "2b", 0, 0.653, 0.5], ["Br", "4c", 0.1338, 0.4849, 0.7015], ["Br", "4c", 0.1633, 0.8018, 0.7157], ["Br", "4c", 0.1923, 0.1637, 0.6802]], "relaxed_in": "r²SCAN+rVV10", "starting_structure": "a calculated one from the Alexandria database"}, "values": {"electron_mass_mₑ": 7.4, "electron_masses_by_direction_mₑ": {"at 12° from [101]": 4.7, "along b": 7.3, "at 16° from [10−1]": 19}, "electron_density_of_states_mass_mₑ": 5.1, "effective_density_of_conduction_states_at_300_K_per_cm3": 2.9e+20, "conduction_bottom_at": "zone-boundary point k = (0, 1, 0.5)", "distance_to_the_next_conduction_band_of_its_spin_eV": 1.78, "distance_to_the_conduction_bottom_of_the_other_spin_eV": 1.82, "hole_mass_mₑ": 4.0, "hole_masses_by_direction_mₑ": {"at 3° from [10−1]": 2.7, "along b": 3.7, "along [101]": 10}, "hole_density_of_states_mass_mₑ": 2.9, "effective_density_of_valence_states_at_300_K_per_cm3": 1.2e+20, "valence_top_at": "zone-boundary point k = (0, 1, 0.5)", "distance_to_the_next_valence_band_of_its_spin_eV": 0.09, "distance_to_the_valence_top_of_the_other_spin_eV": 0.13}, "ground_state": {"method": "r²SCAN+rVV10", "program": "dft", "energy_above_hull_meV_per_atom": 56, "magnetic_order": "ferromagnetic", "kind_of_order_is_decided_in_this_method": false}, "notes_on_the_results": {"notes": ["HSE06 puts the valence top at zone-boundary point k = (0.5, 0.5, 0), so the holes' masses may differ from these.", "The gap of these bands, 0.24 eV, is well under HSE06's, 1.40, but HSE06 can overstate the gaps of such compounds, so either may be the nearer.", "The remaining notes are on the crystal's structure and ground state.", "The crystal's relaxation began in space group P312 with 9 atoms in the primitive cell, and didn't keep that symmetry.", "The magnetic order is undecided, since the lowest states are too close to rank with confidence.", "The gap depends on the order: in r²SCAN+rVV10 and on the same k-points, another state, with opposed spins and no net moment, has a gap that is 0.08 eV wider."], "on_the_method": {"known_error": "We have no test on magnets or on bands as narrow as its electrons' and holes', whose masses depend strongly on the functional, and whose real carriers often hop as small polarons."}}, "run_times": {"this_property": ["r²SCAN+rVV10 single point with band energies, 6 runs (9 atoms, 144 k-points, spin-polarised): from 12 s (bands at 63 k-points) to 72 s (bands at 320 k-points) on 16 vCPUs, summing to 4.0 min.", "BoltzTraP2, band interpolation and Boltzmann transport (9 atoms, 7 bands, 508 irreducible k-points): 7 s on 4 vCPUs (AMD EPYC).", "Together these used 64 vCPU-minutes."]}}